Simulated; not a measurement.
{"material": "amorphous SiO₂/largely crystalline HfO₂ with an oxide layer of 50% Ag and 50% Ba", "family": "dipole layers between amorphous silica and largely crystalline hafnia", "design": {"dopant": "Ag", "codopant": "Ba", "share": 50}, "added_cations_1e14_per_cm2": {"Ag": 3.63, "Ba": 3.63}, "method": "Learned potentials made this structure. NEP89 quenched the two films, and PET-MAD relaxed them, and then, with every mass set to 25 u, melted the middle of the stack at 5000 K, held it at 3200 K for 4.5 ps, cooled it to 1400 K in 9 ps and then to 100 K, and relaxed it. r²SCAN at 500 eV (PAW, Γ point, dipole correction) then relaxed it for up to 12 steps, towards 0.12 eV/Å. Atoms tagged 0 stayed where the potentials put them, and those tagged 2 moved as one body. The undoped stacks' and crystalline oxides' values were calculated beforehand in the DFT code, with the same PAW files. A threshold shift is the vacuum step of a blank, which is the same stack with a layer of HfO₂, less this stack's.", "check_against_measurements": "This method missed its check: for six elements, differences between mean shifts were 0.32 V off, where 0.25 was allowed and predicting no change gives 0.44. That supports a large change's direction, and not its size. The other quantities are unchecked. No measured shift was compared for Ag. No measured shift was compared for Ba.", "limits": "There is no silicon channel, gate metal or fixed charge, and the layer was put at the interface by hand. The potentials have no explicit long-range electrostatics. PET-MAD's energies favour large dipoles more than r²SCAN's do, so it probably exaggerates differences between layers. The slab's free faces can set its gap. The melt's height is fixed by an assumed volume for each oxide, which the added thickness mostly repeats.", "note": "This is one small glass. Its step scatters from glass to glass by 0.6 to 1.2 V, depending on the layer, so only the mean of many is a prediction. A state's shares are as the DFT code divides it among the atoms, and another division would give other shares.", "zero_of_the_shifts": "The blank only adds HfO₂ to HfO₂, which should shift nothing, yet its vacuum step lies 0.26 ± 0.05 V from that of the stack with no layer, for an unknown cause. So the zero of these shifts is unsure by about that much, and those from the blank were mostly more negative than the measured ones.", "threshold_shift_of_all_cells_V": {"mean": -1.157, "standard_error": 0.089, "cells": 121, "mean_from_the_stack_with_no_layer": -0.899}, "r2SCAN": {"vacuum_step_hafnia_less_silica_eV": 0.643, "slab_gap_eV": 1.795, "highest_filled_state_shares": {"O": 0.62, "Si": 0.01, "Hf": 0.02, "Ag": 0.34, "Ba": 0.01}, "lowest_empty_state_shares": {"O": 0.45, "Si": 0.06, "Hf": 0.01, "Ag": 0.46, "Ba": 0.03}, "threshold_shift_V": -1.788, "largest_force_left_eV_per_angstrom": 0.067, "dopants": {"Ag": {"effective_coordination_number": 2.57, "oxygen_bond_angstrom": 2.186, "share_of_its_oxygens_on_Si": 0.64, "share_of_its_oxygens_on_Hf": 0.45}, "Ba": {"effective_coordination_number": 5.77, "oxygen_bond_angstrom": 2.773, "share_of_its_oxygens_on_Si": 0.32, "share_of_its_oxygens_on_Hf": 0.72}}, "Si_O_Si_bridges": 44, "oxygens_on_one_Si": 8, "O_O_bonds": 0}, "structure_from_the_learned_potentials": {"cell_angstrom": [10.5, 10.5, 29.0], "elements": "O O O O O O O O O Si O O Si Si O Si Si Si O O O O O O O Si O O O O O Si O O O O O O O O O O Si Si Si O Si O O O Si O O O Si Si O O Si Si Si O Si O Si Si O O Si O Si Si O Hf O O Hf Hf Hf O O Hf Hf O O O O Hf O O O O Hf Hf Hf Hf Hf O O O O Hf Hf O O O Hf O Hf O O O Hf Hf O O Hf O O Hf O Hf O O O Hf Hf O O O O O O Hf O O O O O O O O O O Ag Ba Ba Ba O Ag Ag Ba O O O O Ag O", "tags": "01101110110101000101001000100111001000011100110111111101000100000100111121112212122111121122111111222112222212221121222222121221111122122212111111111111111111", "positions_angstrom": [[2.528, 2.356, 7.723], [2.638, 8.624, 10.642], [8.574, 9.949, 10.791], [9.384, 2.866, 5.45], [2.742, 2.953, 11.978], [0.425, 4.056, 11.701], [7.153, 10.421, 15.165], [5.701, 1.542, 8.108], [4.225, 2.176, 10.015], [1.513, 7.729, 9.885], [9.777, 0.232, 5.72], [1.27, 6.3, 10.693], [1.121, 2.605, 8.497], [8.242, 5.284, 13.057], [4.651, 5.591, 5.18], [5.046, 5.304, 8.334], [5.757, 1.38, 6.495], [9.044, 8.993, 9.61], [10.267, 6.33, 7.535], [7.546, 4.02, 12.33], [6.161, 8.542, 7.838], [0.676, 4.146, 8.34], [4.533, 8.76, 12.682], [8.3, 8.687, 6.168], [2.06, 7.514, 8.321], [2.782, 2.344, 6.104], [3.655, 0.383, 11.674], [6.246, 7.569, 5.395], [6.214, 5.723, 7.302], [9.0, 1.966, 15.109], [10.491, 8.292, 9.973], [10.426, 5.456, 11.079], [2.756, 3.814, 5.416], [6.211, 10.37, 6.021], [6.844, 2.201, 10.501], [10.495, 1.789, 7.655], [9.468, 9.701, 8.174], [2.093, 6.323, 6.011], [4.251, 1.66, 5.882], [5.28, 9.071, 10.262], [1.138, 2.138, 10.055], [7.719, 7.907, 9.67], [6.706, 8.83, 6.341], [8.045, 3.649, 6.036], [3.983, 9.301, 11.302], [5.19, 2.597, 12.437], [3.29, 5.213, 5.999], [7.118, 6.47, 13.423], [0.759, 1.665, 12.834], [5.171, 6.6, 9.399], [3.967, 1.964, 11.574], [5.66, 4.065, 9.138], [7.401, 1.439, 13.049], [9.434, 6.018, 12.246], [1.117, 7.121, 7.05], [6.792, 2.586, 12.091], [1.428, 1.684, 5.455], [7.371, 4.934, 5.208], [9.78, 4.975, 8.302], [1.161, 2.612, 11.628], [6.162, 5.963, 5.697], [6.855, 2.518, 6.06], [9.676, 9.382, 6.603], [8.59, 4.231, 7.476], [10.389, 1.69, 6.024], [6.096, 7.991, 9.32], [3.717, 4.89, 7.529], [0.492, 8.458, 6.358], [7.376, 6.132, 15.13], [9.4, 5.264, 9.834], [5.668, 2.482, 9.392], [7.529, 1.518, 14.77], [3.517, 9.075, 23.82], [2.731, 6.083, 18.58], [8.689, 2.193, 18.262], [3.669, 10.278, 20.171], [1.768, 2.675, 23.39], [1.769, 7.924, 23.387], [1.999, 8.957, 19.655], [7.02, 6.634, 23.756], [3.582, 2.564, 19.758], [3.517, 5.26, 22.289], [5.268, 7.923, 23.388], [2.852, 6.97, 16.808], [8.598, 5.089, 14.649], [6.332, 2.476, 15.255], [7.11, 4.982, 20.086], [0.022, 0.01, 22.289], [0.166, 9.942, 19.873], [6.071, 5.365, 15.629], [0.016, 3.825, 23.813], [5.267, 9.39, 22.0], [1.634, 3.328, 19.796], [5.26, 3.882, 19.619], [5.305, 8.913, 19.744], [10.261, 0.772, 18.392], [4.871, 3.289, 16.313], [6.518, 7.907, 18.51], [0.019, 6.636, 23.756], [3.519, 1.385, 23.762], [1.769, 4.139, 21.998], [4.146, 6.298, 15.555], [7.0, 1.051, 18.71], [8.77, 9.394, 21.996], [1.77, 1.412, 21.808], [8.771, 6.665, 21.802], [8.768, 2.673, 23.383], [0.019, 9.077, 23.814], [8.754, 3.404, 20.008], [7.015, 3.824, 23.809], [5.265, 1.411, 21.802], [7.019, 1.384, 23.753], [6.677, 8.928, 16.781], [3.554, 1.074, 18.344], [5.268, 6.662, 21.804], [5.178, 8.144, 15.734], [5.266, 2.674, 23.383], [8.768, 4.142, 21.995], [8.774, 1.414, 21.8], [0.018, 5.259, 22.288], [1.771, 6.661, 21.804], [7.018, 0.007, 22.287], [1.638, 4.453, 18.179], [3.518, 3.826, 23.815], [5.481, 2.329, 18.087], [7.017, 5.259, 22.288], [3.518, 0.008, 22.293], [1.153, 7.301, 18.99], [0.476, 0.33, 16.575], [4.639, 4.774, 17.861], [3.502, 5.016, 20.212], [8.266, 10.129, 17.821], [1.771, 9.388, 21.996], [8.77, 7.926, 23.384], [6.903, 2.522, 20.114], [3.518, 6.634, 23.76], [0.018, 1.384, 23.759], [5.266, 4.14, 21.993], [6.872, 10.222, 20.214], [7.019, 9.075, 23.813], [10.3, 4.837, 20.186], [5.388, 10.211, 18.017], [3.506, 4.329, 15.334], [10.424, 2.269, 20.02], [4.9, 6.521, 12.482], [2.716, 9.423, 15.51], [7.059, 9.173, 12.788], [0.98, 2.824, 15.768], [3.703, 7.713, 19.568], [9.426, 10.093, 15.396], [2.785, 4.916, 13.017], [9.03, 7.36, 19.366], [7.881, 7.437, 15.906], [1.608, 1.78, 18.367], [3.568, 1.72, 16.399], [3.145, 6.784, 13.959], [9.886, 0.447, 11.969], [2.517, 9.816, 17.977]]}, "structure_after_r2SCAN": {"cell_angstrom": [10.5, 10.5, 29.0], "elements": "O O O O O O O O O Si O O Si Si O Si Si Si O O O O O O O Si O O O O O Si O O O O O O O O O O Si Si Si O Si O O O Si O O O Si Si O O Si Si Si O Si O Si Si O O Si O Si Si O Hf O O Hf Hf Hf O O Hf Hf O O O O Hf O O O O Hf Hf Hf Hf Hf O O O O Hf Hf O O O Hf O Hf O O O Hf Hf O O Hf O O Hf O Hf O O O Hf Hf O O O O O O Hf O O O O O O O O O O Ag Ba Ba Ba O Ag Ag Ba O O O O Ag O", "tags": "01101110110101000101001000100111001000011100110111111101000100000100111121112212122111121122111111222112222212221121222222121221111122122212111111111111111111", "positions_angstrom": [[2.528, 2.356, 7.723], [2.634, 8.581, 10.634], [8.527, 9.876, 10.796], [9.384, 2.866, 5.45], [2.748, 2.788, 11.982], [0.479, 3.995, 11.622], [7.154, 10.008, 15.09], [5.701, 1.542, 8.108], [4.234, 2.09, 10.04], [1.502, 7.702, 9.887], [9.777, 0.232, 5.72], [1.24, 6.279, 10.682], [1.121, 2.605, 8.497], [8.301, 5.045, 13.099], [4.651, 5.591, 5.18], [5.046, 5.304, 8.334], [5.757, 1.38, 6.495], [9.039, 8.966, 9.604], [10.267, 6.33, 7.535], [7.663, 3.768, 12.344], [6.161, 8.542, 7.838], [0.676, 4.146, 8.34], [4.488, 8.521, 12.665], [8.3, 8.687, 6.168], [2.06, 7.514, 8.321], [2.782, 2.344, 6.104], [3.727, 0.256, 11.712], [6.246, 7.569, 5.395], [6.214, 5.723, 7.302], [8.995, 1.547, 15.07], [10.492, 8.285, 9.956], [10.427, 5.396, 11.08], [2.756, 3.814, 5.416], [6.211, 10.37, 6.021], [6.848, 2.123, 10.487], [10.495, 1.789, 7.655], [9.468, 9.701, 8.174], [2.093, 6.323, 6.011], [4.251, 1.66, 5.882], [5.312, 9.011, 10.283], [1.147, 2.075, 10.025], [7.741, 7.846, 9.616], [6.706, 8.83, 6.341], [8.045, 3.649, 6.036], [4.001, 9.18, 11.317], [5.225, 2.487, 12.446], [3.29, 5.213, 5.999], [7.128, 6.15, 13.522], [0.693, 1.628, 12.81], [5.171, 6.59, 9.38], [4.002, 1.838, 11.599], [5.621, 4.038, 9.135], [7.355, 1.157, 13.014], [9.43, 5.88, 12.275], [1.117, 7.121, 7.05], [6.826, 2.384, 12.109], [1.428, 1.684, 5.455], [7.371, 4.934, 5.208], [9.78, 4.975, 8.302], [1.162, 2.529, 11.605], [6.162, 5.963, 5.697], [6.855, 2.518, 6.06], [9.676, 9.382, 6.603], [8.59, 4.231, 7.476], [10.389, 1.69, 6.024], [6.115, 7.961, 9.313], [3.717, 4.89, 7.529], [0.492, 8.458, 6.358], [7.439, 5.739, 15.218], [9.39, 5.245, 9.831], [5.662, 2.452, 9.415], [7.519, 1.114, 14.756], [3.446, 8.42, 23.834], [2.69, 5.496, 18.619], [8.624, 1.585, 18.292], [3.598, 9.667, 20.18], [1.697, 2.019, 23.403], [1.697, 7.268, 23.401], [1.921, 8.346, 19.683], [6.949, 5.979, 23.77], [3.525, 1.945, 19.78], [3.446, 4.604, 22.303], [5.197, 7.268, 23.402], [2.954, 6.463, 16.901], [8.703, 4.782, 14.658], [6.306, 2.027, 15.275], [7.033, 4.364, 20.087], [-0.05, -0.645, 22.303], [0.087, 9.325, 19.875], [6.184, 4.916, 15.726], [-0.055, 3.17, 23.827], [5.196, 8.735, 22.014], [1.582, 2.734, 19.81], [5.211, 3.284, 19.65], [5.211, 8.317, 19.773], [10.212, 0.187, 18.417], [4.808, 2.721, 16.355], [6.411, 7.326, 18.498], [-0.052, 5.981, 23.77], [3.448, 0.73, 23.776], [1.698, 3.484, 22.012], [4.249, 5.799, 15.657], [6.926, 0.473, 18.767], [8.699, 8.739, 22.01], [1.699, 0.757, 21.822], [8.7, 6.01, 21.816], [8.697, 2.018, 23.396], [-0.052, 8.422, 23.828], [8.706, 2.79, 20.027], [6.944, 3.168, 23.823], [5.194, 0.756, 21.816], [6.948, 0.729, 23.767], [6.652, 8.411, 16.855], [3.481, 0.479, 18.369], [5.197, 6.007, 21.818], [5.256, 7.638, 15.66], [5.195, 2.018, 23.397], [8.696, 3.487, 22.008], [8.702, 0.759, 21.814], [-0.054, 4.604, 22.301], [1.7, 6.006, 21.818], [6.947, -0.648, 22.301], [1.606, 3.859, 18.178], [3.447, 3.171, 23.829], [5.434, 1.754, 18.121], [6.946, 4.604, 22.301], [3.447, -0.647, 22.307], [1.095, 6.7, 18.974], [0.429, -0.22, 16.576], [4.6, 4.207, 17.878], [3.424, 4.379, 20.218], [8.195, 9.56, 17.821], [1.7, 8.732, 22.01], [8.698, 7.271, 23.398], [6.85, 1.906, 20.169], [3.447, 5.979, 23.773], [-0.053, 0.729, 23.773], [5.194, 3.485, 22.007], [6.807, 9.584, 20.22], [6.948, 8.42, 23.827], [10.246, 4.21, 20.187], [5.314, 9.645, 18.037], [3.57, 3.851, 15.308], [10.37, 1.65, 20.039], [4.885, 6.318, 12.583], [2.607, 8.82, 15.54], [7.051, 8.847, 12.804], [0.95, 2.307, 15.813], [3.621, 7.101, 19.651], [9.348, 9.534, 15.443], [2.847, 4.642, 13.118], [8.957, 6.749, 19.384], [7.974, 6.998, 16.043], [1.546, 1.195, 18.38], [3.508, 1.18, 16.422], [3.187, 6.438, 14.115], [9.773, 0.397, 12.039], [2.444, 9.22, 18.008]]}, "run_times": ["melt and quench of 2 cells with the learned potential PET-MAD, 64 runs (158 atoms): 1,926 to 5,491 s each on 4 vCPUs (AMD EPYC, Intel Xeon).", "r²SCAN relaxation, 122 runs (158 atoms): 113 to 1,238 s each on 16 vCPUs (AMD EPYC, Intel Xeon).", "HSE06 single point, 3 runs (158 atoms): 436 to 869 s each on 16 vCPUs (AMD EPYC, Intel Xeon)."]}